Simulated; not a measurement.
{"formula": "V7Ru6B8", "space_group": "P6/m", "property": "electric field gradients and quadrupole couplings", "method": {"name": "r²SCAN", "program": "dft", "known_error": "In our tests on 74 crystals, 83 quadrupole couplings of various elements lay typically 10% from the measured ones, and within 25% four times in five, though small ones can be far off."}, "notes": ["The gradients are for atoms at rest. Vzz is the tensor's principal value of largest size. A coupling is the size of eQVzz/h, for the isotope's tabulated quadrupole moment Q (Stone, IAEA, INDC(NDS)-0833, 2021). A site's number counts its element's sites in the structure's order."], "caution": "Some of these results are doubtful; see the notes after them.", "structure": {"cell": {"a": 9.162, "c": 2.942}, "sites": [["V", "1a", 0, 0, 0], ["V", "6j", 0.0884, 0.3562, 0], ["Ru", "6k", 0.1482, 0.6417, 0.5], ["B", "2c", "1/3", "2/3", 0], ["B", "6k", 0.0626, 0.8446, 0.5]], "relaxed_in": "r²SCAN", "starting_structure": "a guess, made by putting other elements into another crystal's structure, and relaxing or resizing it with learned potentials"}, "values": {"sites": {"V1": {"Vzz_1e21_V_per_m2": -2.84, "asymmetry": 0.0, "isotope": "51V", "quadrupole_coupling_size_MHz": 3.58, "highest_NQR_line_MHz": 0.767}, "V2": {"Vzz_1e21_V_per_m2": 2.67, "asymmetry": 0.15, "isotope": "51V", "quadrupole_coupling_size_MHz": 3.35, "highest_NQR_line_MHz": 0.717}, "Ru": {"Vzz_1e21_V_per_m2": -4.77, "asymmetry": 0.79, "isotope": "101Ru", "quadrupole_coupling_size_MHz": 53.1, "highest_NQR_line_MHz": 14.5}, "B1": {"Vzz_1e21_V_per_m2": -0.18, "asymmetry": 0.0, "Vzz_axis": "along c", "isotope": "11B", "quadrupole_coupling_size_MHz": 0.177, "highest_NQR_line_MHz": 0.088}, "B2": {"Vzz_1e21_V_per_m2": -0.24, "asymmetry": 0.61, "Vzz_axis": "at right angles to c", "isotope": "11B", "quadrupole_coupling_size_MHz": 0.236, "highest_NQR_line_MHz": 0.125}}}, "ground_state": {"method": "r²SCAN", "program": "dft", "energy_above_hull_meV_per_atom": 0, "magnetic_order": "none"}, "notes_on_the_results": {"notes": ["By Löwdin's projections, B1's p orbital along the axis of Vzz holds 0.87 electrons, and the two across it 0.91 each on average; B2's p orbital along the axis of Vzz holds 0.88 electrons, and the two across it 0.92 each on average. These counts move charge from anions to cations, so they compare only between sites with like neighbours, and to about 0.03 electron. In our tests an imbalance of under 0.2 electron followed the gradient poorly.", "At V1, V2 and Ru, a coarser mesh of k-points may change the gradient by up to a quarter, or by 0.04 × 10²¹ V/m² where it is small."]}, "run_times": {"this_property": ["r²SCAN single point with electric field gradients, 2 runs (21 atoms): 13 s (612 k-points) and 19 s (1,078 k-points) on 16 vCPUs (AMD EPYC).", "r²SCAN single point (21 atoms, 612 k-points): 15 s on 16 vCPUs (AMD EPYC).", "Together these used 13 vCPU-minutes."]}}